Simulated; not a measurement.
{"formula": "Zn7Ga3", "space_group": "C2/m", "property": "plasma frequency and Fermi velocity", "method": {"name": "r²SCAN", "program": "The DFT code and BoltzTraP2 26.3.1", "known_error": "In our tests on 28 metals, its plasma frequencies missed the measured ones by 13% in the median and were mostly too high, most of all in the magnets Fe and FeSn, at 1.7 and 2.6 times the measured."}, "notes": ["BoltzTraP2 interpolated the bands from 7676 irreducible k-points. The sums over the Fermi surface are at 300 K, without spin–orbit coupling. The plasma frequency is Drude's, unscreened. All electrons are taken to have one mean free path λ, which isn't calculated. Correlations that make electrons heavier are left out."], "structure": {"cell": {"a": 16.848, "b": 3.788, "c": 4.978, "beta": 98.65}, "sites": [["Zn", "2a", 0, 0, 0], ["Zn", "4i", 0.2016, 0, 0.6021], ["Zn", "4i", 0.4003, 0, 0.6978], ["Zn", "4i", 0.404, 0, 0.202], ["Ga", "2c", 0, 0, 0.5], ["Ga", "4i", 0.191, 0, 0.0953]], "relaxed_in": "r²SCAN", "starting_structure": "a calculated one from the Alexandria database"}, "values": {"plasma_frequency_eV": 8.26, "rms_fermi_velocity_1e5_m_per_s": 13.3, "resistivity_times_mean_free_path_1e-16_ohm_m2": 10.3, "lowest_plasma_frequency_eV": 6.35, "highest_plasma_frequency_eV": 9.18, "resistivity_times_mean_free_path_along_best_axis_1e-16_ohm_m2": 8.58, "resistivity_times_mean_free_path_along_worst_axis_1e-16_ohm_m2": 15.5}, "ground_state": {"method": "r²SCAN", "program": "dft", "energy_above_hull_meV_per_atom": 57, "magnetic_order": "none"}, "notes_on_the_results": {"notes": ["The plasma frequency is 9.18 eV along b, 8.95 at 8° from the normal to the bc plane and 6.35 at 8° from c, with a root mean square of 8.26. On their own k-mesh, these sums have 0.23 states per eV and atom at the Fermi level.", "The resistivity times λ is 8.58 × 10⁻¹⁶ Ω m² along b, 9.10 at 8° from the normal to the bc plane and 15.5 at 8° from c, with a harmonic mean of 10.3."]}, "run_times": {"this_property": ["r²SCAN single point with band energies, 21 runs (10 atoms, 336 k-points): from 13 s (bands at 320 k-points) to 29 s (bands at 853 k-points) on 16 vCPUs (AMD EPYC), summing to 6.6 min.", "BoltzTraP2, band interpolation and Boltzmann transport, 4 runs (10 atoms, 9 bands): from 26 s (137 irreducible k-points) to 89 s (2,906 irreducible k-points) on 4 vCPUs (AMD EPYC), summing to 2.8 min.", "BoltzTraP2, band interpolation and Boltzmann transport (10 atoms, 9 bands, 7,676 irreducible k-points): 3.0 min on 32 vCPUs (AMD EPYC).", "Together these used 3.6 vCPU-hours."]}}